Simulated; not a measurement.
{"formula": "K3InAs2", "space_group": "Ibam", "property": "Bader charges", "method": {"name": "r²SCAN+rVV10, with Bader's analysis of the density", "program": "our DFT code", "known_error": "In our tests on over 100 crystals, our DFT code's and VASP's mean charges of an element differed by 0.01 e in the median, and by about 0.3 e at most, in perchlorates, where our DFT code's match a calculation with all the electrons."}, "notes": ["A Bader charge is not an oxidation state: in a salt it's usually smaller, and in an alloy it also counts how the atoms share the space.", "Our own script averages the atoms' charges, and gives any maximum of the density on a bond between two like atoms of a non-metal or metalloid to those atoms."], "caution": "The crystal's structure or ground state is in some doubt; see the notes after the results.", "structure": {"cell": {"a": 7.742, "b": 14.763, "c": 6.914}, "sites": [["K", "4a", 0, 0, 0.25], ["K", "8j", 0.2056, 0.3192, 0], ["In", "4b", 0.5, 0, 0.25], ["As", "8j", 0.1936, 0.6001, 0]], "relaxed_in": "r²SCAN+rVV10", "starting_structure": "a calculated one, made by putting other elements into a structure from the Materials Project or the Crystallography Open Database and relaxing it with the learned potential PET-OMat"}, "values": {"mean_charges_e": {"K": 0.75, "In": 0.63, "As": -1.44}, "mean_basin_volumes_Å3": {"K": 25.2, "In": 22.6, "As": 49.7}}, "ground_state": {"method": "r²SCAN+rVV10", "program": "our DFT code", "energy_above_hull_meV_per_atom": 0, "magnetic_order": "none"}, "notes_on_the_results": {"notes": ["The remaining notes are on the crystal's structure and ground state.", "At its size, the gap in r²SCAN+rVV10 is typically 20 to 40% too narrow, by our tests, and can be under half the real one."]}, "run_times": {"this_property": ["Our DFT code, r²SCAN+rVV10 single point with Bader charges (12 atoms, 96 k-points): 36 s on 4 vCPUs (AMD EPYC)."]}}